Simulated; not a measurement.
{"formula": "Mo2RhPt6", "space_group": "C2/m", "property": "Bader charges", "method": {"name": "r²SCAN, with Bader's analysis of the density", "program": "our DFT code", "known_error": "In our tests on over 100 crystals, our DFT code's and VASP's mean charges of an element differed by 0.01 e in the median, and by about 0.3 e at most, in perchlorates, where our DFT code's match a calculation with all the electrons."}, "notes": ["Sites are numbered by element in the order of the structure's list, and are given only where an element's atoms differ by 0.05 e or more.", "A Bader charge is not an oxidation state: in a salt it's usually smaller, and in an alloy it also counts how the atoms share the space.", "Our own script averages the atoms' charges, and gives any maximum of the density on a bond between two like atoms of a non-metal or metalloid to those atoms.", "Electrons between the atoms, as in an electride, count as an atom's unless the density has a maximum there.", "The values leave out spin–orbit coupling."], "values": {"mean_charges_e": {"Mo": 1.26, "Rh": -0.1, "Pt": -0.4}, "charges_of_unlike_sites_e": {"Pt1": -0.38, "Pt2": -0.35, "Pt3": -0.47}, "mean_basin_volumes_Å3": {"Mo": 12.2, "Rh": 14.1, "Pt": 16.1}}, "structure": {"cell": {"a": 8.816, "b": 3.894, "c": 8.335, "beta": 109.14}, "sites": [["Mo", "4i", 0.3329, 0, 0.7744], ["Rh", "2a", 0, 0, 0], ["Pt", "4i", 0.0017, 0, 0.677], ["Pt", "4i", 0.3281, 0, 0.4408], ["Pt", "4i", 0.3321, 0, 0.1048]], "relaxed_in": "r²SCAN", "starting_structure": "a calculated one from the Alexandria database"}, "ground_state": {"method": "r²SCAN", "program": "our DFT code", "energy_above_hull_meV_per_atom": 14, "magnetic_order": "none"}, "run_times": {"this_property": ["Our DFT code, r²SCAN single point with Bader charges (9 atoms, 675 k-points): 15 s on 16 vCPUs (AMD EPYC)."]}}